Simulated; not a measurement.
{"formula": "Tl3Sc2SbSe6", "space_group": "C2/m", "property": "relaxed structure and formation energy", "method": {"name": "r²SCAN+rVV10", "program": "our DFT code"}, "notes": ["A learned potential took the relaxation's first steps, and DFT finished it. No distortion of lower symmetry was looked for, except any that an order of spins or orbitals brings, so the crystal may be unstable against one.", "The values with spin–orbit coupling rest on a further run, with no atom moved. All the others leave it out. In our tests on six compounds, our DFT code and VASP differed by 0.01 eV per atom on average in the coupling's effect on the formation energy.", "The hull is built from a list of measured and predicted phases of these elements, in the same method. Most of those were relaxed by a learned potential and then loosely by DFT, which in a few left the potential's cell as it was.", "In our tests the cohesive energies of 22 transition metals missed by 0.4 eV per atom on average, and a compound carries its elements' errors in proportion.", "Without spin–orbit coupling, which lowers free atoms of Tl, Pb, Bi and Po, the cohesive energy is too high.", "A label such as Tl1 counts that element's sites, in the structure's order.", "Our list of phases has no other structure of this formula, so none was compared.", "Without spin–orbit coupling, a narrow gap in r²SCAN+rVV10 of a compound of Sb, Te, Hg or Tl can be too wide as well as too narrow.", "With spin–orbit coupling a gap in r²SCAN+rVV10 is usually too narrow, so it needn't be nearer the real one than the gap without."], "caution": "Some of these results are doubtful; see the notes after them.", "structure": {"cell": {"a": 6.956, "b": 12.041, "c": 7.954, "beta": 106.92}, "sites": [["Tl", "2a", 0, 0, 0], ["Tl", "4g", 0, 0.3369, 0], ["Sc", "4h", 0, 0.1671, 0.5], ["Sb", "2d", 0, 0.5, 0.5], ["Se", "4i", 0.2196, 0, 0.6977], ["Se", "8j", 0.2397, 0.327, 0.7]], "relaxed_in": "r²SCAN+rVV10", "before_relaxation": {"source": "a calculated one from the Alexandria database", "space_group": "C2/m", "cell": {"a": 7.046, "b": 12.202, "c": 8.031, "beta": 106.99}, "sites": [["Tl", "2a", 0, 0, 0], ["Tl", "4g", 0, 0.3365, 0], ["Sc", "4h", 0, 0.1671, 0.5], ["Sb", "2d", 0, 0.5, 0.5], ["Se", "4i", 0.2189, 0, 0.6963], ["Se", "8j", 0.2393, 0.3268, 0.6982]]}}, "values": {"formation_energy_eV_per_atom": -1.101, "energy_above_hull_meV_per_atom": 0, "cohesive_energy_eV_per_atom": 3.98, "band_gap_eV": 0.54, "gap_is_direct": false, "least_direct_gap_eV": 1.34, "density_g_per_cm3": 6.77, "volume_Å3_per_atom": 26.56, "magnetic_order": "none", "formation_energy_with_spin_orbit_eV_per_atom": -1.063, "band_gap_with_spin_orbit_eV": 0.39, "least_direct_gap_with_spin_orbit_eV": 1.08, "dimensions_of_bonding": 3, "is_polar": false, "nearest_neighbours_Å": {"Sc–Se": 2.73, "Sb–Se": 2.84, "Tl–Se": 3.2}, "neighbours": {"Tl1": "6 Se (2 at 3.20 and 4 at 3.29 Å) [TlSe₆ octahedron, angles 75 to 105°]", "Tl2": "6 Se (2 at 3.22, 2 at 3.27 and 2 at 3.29 Å) [TlSe₆ octahedron, angles 75 to 106°]", "Sc": "6 Se (4 at 2.73 and 2 at 2.74 Å) [ScSe₆ octahedron, angles 85 to 92°]", "Sb": "6 Se (2 at 2.84 and 4 at 2.85 Å) [SbSe₆ octahedron, angles 86 to 94°]", "Se1": "2 Sc at 2.73 Å, 1 Sb at 2.84 Å and 3 Tl (1 at 3.20 and 2 at 3.27 Å)", "Se2": "2 Sc at 2.73 and 2.74 Å, 1 Sb at 2.85 Å and 3 Tl (1 at 3.22 and 2 at 3.29 Å)"}, "shortest_distances_of_other_pairs_Å": {"Tl–Tl": 3.93}, "lowest_mixture_of_other_formulas": [{"formula": "TlScSe2", "space_group": "R-3m", "share_of_atoms": 0.667, "formation_energy_eV_per_atom": -1.457, "structure_is_from": "the Materials Project"}, {"formula": "TlSbSe2", "space_group": "P2_1/m", "share_of_atoms": 0.333, "formation_energy_eV_per_atom": -0.389, "structure_is_from": "the Materials Project"}], "energy_above_that_mixture_meV_per_atom": 0}, "notes_on_the_results": {"notes": ["With a gap as narrow as this crystal's, r²SCAN+rVV10 can put the wrong valley lowest, as it does in Ge.", "Through its 6 Se, each Tl shares edges with 6 Tl, 4 Sc and 2 Sb, and corners with 4 Sc and 2 Sb. Through its 6 Se, Sc shares edges with 6 Tl, 3 Sc and 3 Sb, and corners with 6 Tl. Through its 6 Se, Sb shares edges with 6 Tl and 6 Sc, and corners with 6 Tl.", "The formation energy is relative to hcp Tl, hcp Sc (ferromagnetic in r²SCAN+rVV10, unlike the real metal; the moments lower that metal by about 40 meV per Sc atom), rhombohedral Sb and trigonal Se.", "No moments survive from a start with parallel spins.", "The band gap is indirect, from the zone-boundary point k = (0, 0, 0.5) to the zone-boundary point k = (0.5, 0.5, −0.5). The least direct gap lies at the zone-boundary point k = (0, 1, 0). Here k is in the reciprocal axes of the conventional cell."], "on_the_method": {"known_error": "On compounds with a large volume per atom in our tests, it missed measured formation enthalpies by 0.06 eV per atom and volumes by 1.7% on average. Its competing phases and elements may have used any of our builds. Put on one zero, their energies agreed within 0.13 meV per atom in nine of ten, but about one magnetic run in fifty ended in another state."}}, "run_times": {"relaxation_and_ground_state": ["The learned potential PET-MAD, first guess at the structure, which DFT may not use (12 atoms): 15 s on 4 vCPUs (AMD EPYC).", "Our DFT code, r²SCAN+rVV10 single point, 2 runs (12 atoms): 16 s (36 k-points) and 27 s (30 k-points, spin-polarised) on 4 vCPUs (Intel Xeon).", "Our DFT code, r²SCAN+rVV10 relaxation, 2 runs (12 atoms): 7 s (63 k-points, 7 steps) and 12 s (135 k-points, 2 steps) on 16 vCPUs.", "Our DFT code, r²SCAN+rVV10 single point with band energies, 2 runs (12 atoms, 84 k-points): 10 s (bands at 59 k-points) and 11 s (bands at 136 k-points) on 16 vCPUs.", "Our DFT code, r²SCAN+rVV10+SOC single point with band energies, 2 runs (12 atoms, 36 k-points): 16 s (with a search for the band edges over many further k-points) and 23 s (bands at 11 k-points) on 16 vCPUs (Intel Xeon).", "Together these used 25 vCPU-minutes."]}}